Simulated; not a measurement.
{"material": "amorphous Hf₃₁Y₂₉Zr₂₆Al₁₄ oxide", "nominal_atomic_percent": {"Al": 5.03, "Hf": 11.13, "O": 64.09, "Y": 10.41, "Zr": 9.34}, "how_its_cells_were_made": "The learned potential PET-MAD-S 1.6 cooled 6 melts of about 101 atoms (starting temperature 4400 to 4500 K) at 98 to 99 K/ps, with its pressure corrected to DFT's, to 45% of their starting temperature, and then to 300 K in a few ps. VASP, in r²SCAN+rVV10 without spin, then relaxed each glass's atoms and volume at 0 K. Springs kept the hot anions from pairing. So fast a quench leaves more disorder than a real glass has, and the composition may really crystallise or unmix.", "cell": "Number 6 of 6. One cell's values scatter about the glass's.", "atoms_in_the_cell": {"Al": 6, "Hf": 11, "O": 64, "Y": 10, "Zr": 9}, "structure": {"method": "A learned potential's quench, last relaxed in r²SCAN+rVV10 by our DFT code.", "cubic_cell_side_angstrom": 10.749, "positions_angstrom": {"Al": [[9.93, 2.4, 0.27], [0.66, 0.27, 10.52], [2.52, 3.36, 9.54], [8.18, 3.46, 2.56], [8.44, 9.66, 6.87], [2.22, 3.09, 6.06]], "Hf": [[9.29, 0.96, 3.54], [1.84, 6.5, 6.31], [10.63, 8.08, 4.35], [2.02, 2.77, 2.15], [4.95, 7.77, 1.29], [4.83, 4.07, 7.04], [3.91, 0.57, 0.59], [4.98, 7.56, 7.07], [10.62, 1.23, 7.84], [8.11, 6.67, 6.26], [3.52, 8.83, 4.09]], "O": [[9.89, 6.32, 5.31], [4.56, 9.49, 7.51], [5.35, 6.47, 2.95], [3.93, 4.29, 8.96], [8.74, 2.08, 1.59], [5.84, 7.91, 9.04], [1.29, 10.65, 8.88], [1.28, 4.6, 2.33], [5.99, 5.8, 7.25], [4.31, 0.57, 9.33], [6.01, 0.72, 4.54], [3.23, 6.83, 7.9], [3.43, 10.56, 5.14], [3.13, 7.46, 2.41], [6.72, 4.18, 2.09], [1.6, 4.78, 10.12], [5.45, 9.97, 0.45], [6.75, 4.92, 9.98], [4.38, 5.88, 0.47], [1.23, 1.4, 6.31], [9.26, 7.13, 10.43], [5.48, 3.18, 5.1], [6.73, 2.02, 10.29], [8.23, 7.88, 3.03], [9.66, 3.97, 10.33], [0.59, 6.59, 7.92], [10.56, 9.53, 0.33], [9.95, 10.14, 7.53], [3.54, 2.43, 7.04], [8.87, 8.56, 5.49], [2.16, 10.4, 0.6], [1.42, 6.27, 4.3], [10.65, 7.6, 2.17], [3.2, 2.53, 0.23], [7.41, 5.55, 4.76], [10.37, 10.15, 3.93], [0.2, 2.16, 3.42], [0.9, 4.31, 6.26], [0.73, 1.83, 0.81], [1.75, 9.26, 3.29], [9.85, 1.16, 9.82], [1.18, 7.22, 10.55], [5.45, 1.49, 1.82], [9.22, 4.88, 2.5], [1.18, 8.39, 5.85], [3.03, 1.0, 2.56], [3.95, 3.64, 2.48], [6.47, 8.07, 5.83], [6.97, 7.32, 0.84], [8.14, 10.42, 2.39], [7.81, 9.82, 10.48], [8.37, 8.08, 7.95], [6.37, 2.81, 7.45], [9.28, 2.66, 7.37], [2.56, 2.68, 4.34], [8.56, 5.45, 7.98], [3.45, 8.22, 10.74], [3.31, 4.81, 5.86], [8.28, 2.71, 4.17], [8.41, 0.36, 5.31], [3.73, 7.34, 5.39], [1.21, 2.68, 8.63], [5.14, 9.13, 2.98], [7.1, 10.69, 7.5]], "Y": [[1.53, 0.49, 4.32], [7.81, 3.35, 8.93], [3.05, 0.32, 7.48], [10.71, 5.64, 0.82], [10.54, 8.41, 8.86], [5.25, 3.82, 0.51], [10.64, 4.56, 8.22], [10.7, 4.58, 4.22], [3.44, 5.51, 3.57], [7.03, 9.43, 4.21]], "Zr": [[7.1, 0.6, 0.85], [4.58, 1.95, 3.73], [7.44, 6.68, 9.47], [2.98, 6.37, 9.85], [8.81, 8.57, 1.16], [1.67, 8.54, 1.29], [7.09, 1.9, 5.78], [5.88, 10.0, 8.98], [7.25, 6.06, 2.91]]}}, "density": {"method": "The volume that VASP's r²SCAN+rVV10 gave after the learned potential's quench.", "known_error": "It was 4% from the measured density (root mean square) in 45 oxide glasses and dense films.", "g_per_cm3": 6.5}, "thermal_conductivity": {"method": "Calculated by the harmonic theory of Allen and Feldman, in r²SCAN+rVV10 without spin, by our plane-wave PAW DFT code. That relaxed the cell's atoms again at its volume, to 0.003 eV/Å, and found its force constants by perturbation theory, at 500 eV and Γ. They were interpolated to 4×4×4 wavevectors, with the long-ranged forces of the Born charges. A mode's diffusivity sums its couplings to the others by the heat flux, and we gave that sum's delta function a Gaussian's standard deviation of 1.1 meV, which is four spacings of the lower half of the modes. The modes have Bose–Einstein statistics, and the structure is frozen at every temperature. Anharmonicity, the long free paths of sound waves, any electrons' heat and a film's interfaces are left out.", "known_error": "It usually reads low, and it failed its check on films. For about 55 bulk oxide glasses at room temperature, it gave a median 0.8 of the measured value, and 0.65 to 1.1 for eight in ten. About a quarter of those were measured as diffusivities, which we multiplied by our own heat capacities. For 19 oxide and nitride films the median was 0.8 too, but that range was 0.5 to 1.6, and it predicted the changes between one laboratory's films no better than assuming none. In–Zn and In–Ga–Zn oxides read 0.45 to 0.75, and no oxide of Hf or Zr could be checked. Other temperatures are nearly unchecked, and the cold values can be much lower still, as Si₃N₄'s was at 100 K.", "at_300_k_w_per_m_k": 0.878, "along_x_y_and_z_at_300_k_w_per_m_k": [0.886, 0.872, 0.877], "by_temperature_w_per_m_k": {"100 K": 0.411, "150 K": 0.586, "200 K": 0.717, "250 K": 0.811, "300 K": 0.878, "400 K": 0.962, "500 K": 1.01, "600 K": 1.04}}, "dielectric_response": {"method": "Perturbation theory in r²SCAN+rVV10 by our DFT code, on a shifted 2×2×2 mesh, with the ions' part from the harmonic modes at Γ. One soft mode can dominate that part in a cell.", "known_error": "These weren't themselves checked against measurements. In 356 oxide cells both constants were a median 2% above those of a method in VASP, whose static constant erred by about 25% against measured oxides. That one was 1.6 to 1.8 times too high for five of nine films with much La or Zr, and only 0.4 to 0.6 of the four highest measured constants, those of Nb₂O₅, SrTa₂O₆, LaLuO₃ and a bismuth borate.", "electronic_dielectric_constant": 4.14, "static_dielectric_constant": 18.8, "mean_born_charges_e": {"Al": 2.9, "Hf": 4.84, "O": -2.4, "Y": 3.91, "Zr": 4.84}}, "run_times": ["r²SCAN+rVV10 relaxation, perturbation theory with a field and Allen–Feldman sums in our DFT code (100 atoms): 715 s on 16 vCPUs (AMD EPYC)."]}